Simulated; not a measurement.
{"material": "amorphous Si₈₀B₂₀ oxynitride with 72% N", "nominal_atomic_percent": {"B": 8.34, "N": 41.96, "O": 16.32, "Si": 33.37}, "how_its_cells_were_made": "The learned potential PET-MAD-S 1.6 cooled 6 melts of about 102 atoms (starting temperature 4000 to 4300 K) at 110 to 120 K/ps, with its pressure corrected to DFT's, to 45% of their starting temperature, and then to 300 K in a few ps. VASP, in r²SCAN+rVV10 without spin, then relaxed each glass's atoms and volume at 0 K. Springs kept the hot anions from pairing. So fast a quench leaves more disorder than a real glass has, and the composition may really crystallise or unmix.", "cell": "Number 2 of 6. One cell's values scatter about the glass's.", "atoms_in_the_cell": {"B": 8, "N": 42, "O": 17, "Si": 34}, "structure": {"method": "A learned potential's quench, last relaxed in r²SCAN+rVV10 by our DFT code.", "cubic_cell_side_angstrom": 10.347, "positions_angstrom": {"B": [[0.6, 3.23, 6.88], [6.26, 6.54, 7.7], [9.07, 1.61, 6.19], [4.89, 1.09, 8.1], [4.73, 7.19, 6.05], [1.5, 6.73, 2.96], [5.69, 0.29, 5.96], [3.51, 5.48, 1.73]], "N": [[0.98, 7.24, 7.48], [4.96, 9.37, 2.65], [6.0, 1.93, 8.53], [7.46, 3.44, 6.27], [6.33, 9.61, 5.15], [8.52, 3.49, 8.69], [8.2, 5.51, 4.72], [5.22, 5.19, 4.09], [4.28, 7.6, 4.7], [2.82, 0.99, 5.99], [8.4, 1.04, 7.38], [3.9, 7.75, 7.07], [4.37, 8.64, 9.5], [5.19, 10.32, 7.25], [1.47, 7.97, 10.15], [0.61, 5.84, 3.71], [0.1, 2.05, 6.3], [9.3, 1.39, 2.33], [6.85, 7.58, 3.89], [2.65, 5.81, 5.61], [0.49, 10.02, 7.08], [5.22, 0.37, 0.61], [3.59, 1.08, 8.84], [0.65, 0.3, 4.32], [0.09, 4.47, 6.2], [8.14, 5.97, 7.57], [3.62, 1.56, 3.18], [1.19, 8.18, 2.61], [8.39, 1.52, 4.89], [2.68, 10.13, 1.05], [8.84, 8.24, 6.06], [3.97, 5.71, 0.41], [6.57, 8.03, 7.91], [5.43, 1.66, 5.41], [2.86, 6.21, 2.77], [1.45, 8.28, 5.36], [7.9, 1.37, 0.07], [3.92, 4.04, 2.06], [6.15, 7.54, 0.81], [9.33, 8.61, 8.65], [5.85, 6.35, 6.28], [2.58, 3.46, 4.54]], "O": [[1.61, 3.18, 7.84], [8.82, 9.46, 3.74], [1.27, 2.91, 2.32], [6.5, 2.97, 3.38], [10.21, 1.14, 9.28], [6.54, 5.07, 1.91], [10.1, 9.74, 0.95], [4.04, 3.79, 8.71], [2.67, 3.03, 0.08], [5.54, 3.09, 0.48], [7.55, 9.62, 1.57], [9.27, 3.99, 2.91], [5.5, 6.1, 8.78], [8.69, 6.51, 2.16], [9.92, 3.26, 0.48], [7.74, 5.68, 10.21], [10.12, 5.88, 9.39]], "Si": [[8.66, 4.8, 6.21], [0.19, 8.44, 6.54], [2.83, 2.69, 8.82], [2.35, 7.27, 6.48], [9.18, 2.34, 9.75], [9.62, 0.03, 8.2], [3.97, 0.31, 2.1], [6.9, 2.43, 4.88], [7.43, 2.48, 7.73], [1.09, 9.07, 3.99], [2.74, 3.01, 2.9], [9.27, 5.55, 3.36], [0.4, 7.4, 9.09], [6.03, 9.19, 1.31], [7.8, 8.74, 4.79], [8.19, 7.82, 7.61], [8.69, 5.21, 9.04], [5.57, 4.17, 2.78], [1.41, 4.79, 5.03], [3.67, 1.92, 4.97], [7.32, 6.32, 1.26], [10.04, 2.89, 2.04], [9.37, 0.65, 3.83], [5.46, 8.6, 4.06], [1.24, 9.01, 1.02], [6.2, 1.73, 10.24], [4.11, 3.95, 0.06], [8.75, 0.27, 1.17], [4.9, 6.99, 10.03], [1.21, 0.77, 5.97], [3.69, 10.14, 10.0], [3.74, 6.04, 4.26], [5.01, 8.75, 7.9], [6.57, 6.1, 4.73]]}}, "density": {"method": "The volume that VASP's r²SCAN+rVV10 gave after the learned potential's quench.", "known_error": "It was 4% from the measured density (root mean square) in 45 oxide glasses and dense films.", "g_per_cm3": 2.85}, "thermal_conductivity": {"method": "Calculated by the harmonic theory of Allen and Feldman, in r²SCAN+rVV10 without spin, by our plane-wave PAW DFT code. That relaxed the cell's atoms again at its volume, to 0.003 eV/Å, and found its force constants by perturbation theory, at 500 eV and Γ. They were interpolated to 4×4×4 wavevectors, with the long-ranged forces of the Born charges. A mode's diffusivity sums its couplings to the others by the heat flux, and we gave that sum's delta function a Gaussian's standard deviation of 1.9 meV, which is four spacings of the lower half of the modes. The modes have Bose–Einstein statistics, and the structure is frozen at every temperature. Anharmonicity, the long free paths of sound waves, any electrons' heat and a film's interfaces are left out.", "known_error": "It usually reads low, and it failed its check on films. For about 55 bulk oxide glasses at room temperature, it gave a median 0.8 of the measured value, and 0.65 to 1.1 for eight in ten. About a quarter of those were measured as diffusivities, which we multiplied by our own heat capacities. For 19 oxide and nitride films the median was 0.8 too, but that range was 0.5 to 1.6, and it predicted the changes between one laboratory's films no better than assuming none. In–Zn and In–Ga–Zn oxides read 0.45 to 0.75, and no oxide of Hf or Zr could be checked. Other temperatures are nearly unchecked, and the cold values can be much lower still, as Si₃N₄'s was at 100 K.", "at_300_k_w_per_m_k": 1.28, "along_x_y_and_z_at_300_k_w_per_m_k": [1.28, 1.23, 1.32], "by_temperature_w_per_m_k": {"100 K": 0.467, "150 K": 0.756, "200 K": 0.979, "250 K": 1.15, "300 K": 1.28, "400 K": 1.46, "500 K": 1.57, "600 K": 1.64}}, "dielectric_response": {"method": "Perturbation theory in r²SCAN+rVV10 by our DFT code, on a shifted 2×2×2 mesh, with the ions' part from the harmonic modes at Γ. One soft mode can dominate that part in a cell.", "known_error": "These weren't themselves checked against measurements. In 356 oxide cells both constants were a median 2% above those of a method in VASP, whose static constant erred by about 25% against measured oxides. That one was 1.6 to 1.8 times too high for five of nine films with much La or Zr, and only 0.4 to 0.6 of the four highest measured constants, those of Nb₂O₅, SrTa₂O₆, LaLuO₃ and a bismuth borate.", "electronic_dielectric_constant": 3.62, "static_dielectric_constant": 8.35, "mean_born_charges_e": {"B": 2.16, "N": -2.31, "O": -1.92, "Si": 3.31}}, "run_times": ["r²SCAN+rVV10 relaxation, perturbation theory with a field and Allen–Feldman sums in our DFT code (101 atoms): 375 s on 16 vCPUs (AMD EPYC)."]}